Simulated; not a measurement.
{"formula": "La8Ir4Pd", "space_group": "C2/m", "property": "electric field gradients and quadrupole couplings", "method": {"name": "r²SCAN", "program": "our DFT code", "known_error": "These runs use our DFT code's usual PAW data, as the ground state did."}, "notes": ["The gradients are for atoms at rest. Vzz is the tensor's principal value of largest size. A coupling is the size of eQVzz/h, for the isotope's tabulated quadrupole moment Q (Stone, IAEA, INDC(NDS)-0833, 2021). A site's number counts its element's sites in the structure's order.", "Spin–orbit coupling is left out, which can move the gradients at and beside Ir. In our tests it moved some heavy elements' by next to nothing, and Bi's in Bi₂Se₃ by over half.", "The gradients are those of the magnetic state, whose order, uneven filling of the orbitals or slight distortion can give a site a gradient or an asymmetry that the structure's symmetry forbids. Where it makes a site's atoms differ, the largest is given. An NQR line leaves out the hyperfine field of that order, which would split it."], "caution": "Some of these results are doubtful; see the notes after them.", "values": {"sites": {"La1": {"Vzz_1e21_V_per_m2": 5.8, "asymmetry": 0.1, "isotope": "139La", "quadrupole_coupling_size_MHz": 28.9, "highest_NQR_line_MHz": 6.18}, "La2": {"Vzz_1e21_V_per_m2": -3.68, "asymmetry": 0.75, "isotope": "139La", "quadrupole_coupling_size_MHz": 18.4, "highest_NQR_line_MHz": 3.7}, "La3": {"Vzz_1e21_V_per_m2": 4.98, "asymmetry": 0.13, "isotope": "139La", "quadrupole_coupling_size_MHz": 24.8, "highest_NQR_line_MHz": 5.31}, "La4": {"Vzz_1e21_V_per_m2": 5.41, "asymmetry": 0.56, "isotope": "139La", "quadrupole_coupling_size_MHz": 27.0, "highest_NQR_line_MHz": 5.59}, "Ir1": {"Vzz_1e21_V_per_m2": -8.28, "asymmetry": 0.07, "Vzz_axis": "at 66° to its shortest bond (to La)", "isotope": "191Ir", "quadrupole_coupling_size_MHz": 163, "highest_NQR_line_MHz": 81.7}, "Ir2": {"Vzz_1e21_V_per_m2": -7.68, "asymmetry": 0.51, "Vzz_axis": "at 64° to its shortest bond (to La)", "isotope": "191Ir", "quadrupole_coupling_size_MHz": 151, "highest_NQR_line_MHz": 79.0}, "Pd": {"Vzz_1e21_V_per_m2": 2.84, "asymmetry": 0.51, "isotope": "105Pd", "quadrupole_coupling_size_MHz": 45.3, "highest_NQR_line_MHz": 13.0}}}, "structure": {"cell": {"a": 17.999, "b": 4.269, "c": 13.124, "beta": 125.79}, "sites": [["La", "4i", 0.0617, 0, 0.6794], ["La", "4i", 0.1795, 0, 0.0375], ["La", "4i", 0.3025, 0, 0.4353], ["La", "4i", 0.4484, 0, 0.802], ["Ir", "4i", 0.1232, 0, 0.3899], ["Ir", "4i", 0.3704, 0, 0.1444], ["Pd", "2a", 0, 0, 0]], "relaxed_in": "r²SCAN", "starting_structure": "a calculated one from the Alexandria database"}, "ground_state": {"method": "r²SCAN", "program": "our DFT code", "energy_above_hull_meV_per_atom": 13, "magnetic_order": "ferromagnetic", "kind_of_order_is_decided_in_this_method": false}, "notes_on_the_results": {"notes": ["The gradient at Pd is what is left of large parts that cancel. In our repeats of gradients over 0.3 × 10²¹ V/m² that passed our other checks, our DFT code's and VASP's sizes differed by over a quarter at 3 of 36 sites of Pd.", "The gradient at Ir1 and Ir2 is less sure than the known error says.", "At La1, La2, La3, La4 and Pd, a coarser mesh of k-points may change the gradient by up to a quarter, or by 0.04 × 10²¹ V/m² where it is small.", "The remaining notes are on the crystal's structure and ground state.", "The magnetic order is undecided, since the lowest states are too close to rank with confidence. DFT often gives a metal weak moments that the real one lacks, so this one's may not be real."]}, "run_times": {"this_property": ["Our DFT code, r²SCAN single point with electric field gradients (13 atoms, 450 k-points, spin-polarised): 4.4 min on 16 vCPUs (Intel Xeon).", "Our DFT code, r²SCAN single point with electric field gradients on a coarser k-mesh as a check (13 atoms, 240 k-points, spin-polarised): 2.7 min on 16 vCPUs (Intel Xeon).", "Together these used 1.9 vCPU-hours."]}}